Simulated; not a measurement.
{"material": "amorphous Zn₆₁In₃₃W₆ oxide", "family": "amorphous oxide semiconductors", "design": {"base": "Zn", "second": "W", "second_percent": 6, "third": "In", "third_percent": 33, "fourth": null, "fourth_percent": 0}, "nominal_atomic_percent": {"In": 14.44, "O": 56.24, "W": 2.63, "Zn": 26.7}, "method": "The learned potential PET-MAD-S 1.6 cooled 6 melts of about 102 atoms (starting temperature 2700 to 3100 K) at 59 to 68 K/ps, with its pressure corrected to DFT's, to 45% of their starting temperature, and then to 300 K in a few ps. r²SCAN+rVV10 then relaxed each glass's atoms and volume at 0 K. Springs kept the hot anions from pairing. So fast a quench leaves more disorder than a real glass has, and the composition may really crystallise or unmix. VASP then calculated the cells in r²SCAN+rVV10 at one k-point, without spin. A cell counts as relaxed if no force is over 0.15 eV/Å. A learned potential proposes how the ions follow a strain or a field, and directions in which it slides are pinned. That can leave one cell's modulus a fifth too high. The moduli are Voigt's averages, an upper bound. Neighbours are counted within 1.32 times the cation's usual distance to its three nearest anions, and their means are over the cations. The mean bond length averages each kind of bond's median. The formation energy is from the elements' crystals and molecules, whose runs had their own cutoff and k-meshes, with no correction. The electrons' responses are plain r²SCAN's. ε∞ is from our DFT code, by perturbation theory on a 3×3×3 mesh, with the cells as VASP had relaxed them. The ions' part of κ is VASP's, with Born charges from a finite field at one k-point. The spectrum is VASP's, of independent electrons on a 3×3×3 mesh, with the empty bands raised by HSE06's shift. Tauc's line is fitted where α is 30,000 to 200,000 per cm, and no gap is given where it ends well below the cells' lowest transitions. The index is at 633 nm, from our DFT code's ε∞, with that spectrum's dispersion.", "check_against_measurements": {"summary": "Against measurements on dense films and bulk glasses of oxides and oxynitrides, this method's mean error, and its root-mean-square error in a change, were: density 1% low and 5% (45 cases); Young's modulus 18% low and 21% (29 cases); index 1% high and 3% (34 cases); dielectric constant κ 3% low and 37% (76 cases); Tauc gap 13% low and 23% (31 cases, and 1 with no value). Over amorphous materials of all sorts, they were 1% high and 2% for 50 bond lengths, and 1% high and 13% for 53 coordination numbers. No formation energy or thermal conductivity was compared. Those cases had ε∞ from VASP's finite field at one k-point, so the index and κ with our DFT code's ε∞ haven't been compared with measurements.", "properties": {"density": {"bar": "met", "least_change_taken_as_resolved": "12%"}, "Young's modulus": {"bar": "missed, with an error in a change of 21% (23% among films), against a bar of 11% and 64% for predicting no change", "least_change_taken_as_resolved": "26%"}, "refractive index": {"bar": "missed, with an error in a change of 4.1% among films, against a bar of 3.5% and 19% for predicting no change", "least_change_taken_as_resolved": "7%"}, "dielectric constant κ": {"bar": "missed, with an error in a change of 37% (45% among films), against a bar of 15% and 90% for predicting no change", "least_change_taken_as_resolved": "57%"}, "mean bond length": {"bar": "missed, with an error in a change of 2.7% among films, against a bar of 2% and 22% for predicting no change", "least_change_taken_as_resolved": "4%"}, "mean coordination number": {"bar": "missed, with an error in a change of 13% (15% among films), against a bar of 10% and 69% for predicting no change", "least_change_taken_as_resolved": "17%"}}}, "density_g_per_cm3": {"mean": 6.244, "standard_error": 0.04, "cells": 6}, "youngs_modulus_gpa": {"mean": 95.079, "standard_error": 1.818, "cells": 6}, "refractive_index": {"mean": 2.154, "standard_error": 0.015, "cells": 4}, "static_dielectric_constant": {"mean": 13.856, "standard_error": 0.488, "cells": 4}, "mean_coordination": {"mean": 4.727, "standard_error": 0.025, "cells": 6}, "mean_bond_length_angstrom": {"mean": 2.044, "standard_error": 0.003, "cells": 6}, "formation_energy_ev_per_atom": {"mean": -1.7, "standard_error": 0.006, "cells": 6}, "reuss_lower_bound_on_youngs_modulus_gpa": 89.63, "neighbours": {"In": {"O": {"number": 5.455, "median_distance_angstrom": 2.148}}, "O": {"In": {"number": 1.399, "median_distance_angstrom": 2.148}, "W": {"number": 0.262, "median_distance_angstrom": 1.894}, "Zn": {"number": 2.017, "median_distance_angstrom": 1.992}}, "W": {"O": {"number": 5.625, "median_distance_angstrom": 1.894}}, "Zn": {"O": {"number": 4.245, "median_distance_angstrom": 1.992}}}, "notes_on_the_results": {"remarks": ["HSE06's highest filled and lowest empty levels at Γ, which may be a defect's, lie 2.74, 2.45, 2.47, 2.52 eV apart in the cells. It puts the six levels on each side of the gap 1.16 eV further apart, on average, than r²SCAN does.", "No Tauc gap is given, since the fitted line ends below the cells' lowest transitions.", "The cells' own indices are 2.117, 2.190, 2.144, 2.164, and those cells' mean density is 6.230 g/cm³."]}, "run_times": ["r²SCAN response to a field in our DFT code, 4 runs (101 to 102 atoms): 29 to 42 s each on one H100."]}